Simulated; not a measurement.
{"formula": "Ca2In2S5", "space_group": "P-3m1", "property": "lattice thermal conductivity", "of": {"temperature_K": 300}, "method": {"name": "the phonons' Boltzmann equation with three-phonon, four-phonon and isotope scattering, and wave-like tunnelling between branches, on forces from r²SCAN+rVV10", "program": "The DFT code, phono3py 4.13 and FourPhonon 1.3, with our own scripts for the force constants", "known_error": "In our test of r²SCAN+rVV10 near 300 K on 14 crystals of layers or chains, and none of molecules, it was typically a factor of 1.4 from the measured value, and mostly too high."}, "notes": ["The crystal is taken as perfectly ordered, and any mixing of its elements on one kind of site, as in a solid solution, would usually lower the conductivity, and greatly if their masses differ widely.", "The conductivity is a mean over directions, for the perfect lattice as it is at 0 K, whether or not that survives to this temperature.", "The force constants were fitted to the forces in 100 randomly displaced supercells, with Born charges found by perturbation theory with r²SCAN.", "Across weak bonds the value is the least sure: in three layered crystals, other random supercells moved it by 11 to 24%, and the ratio of the best direction to the worst by up to 37%.", "The strongest bonds set the cubic forces' share, which says little of a loosely held atom.", "The carriers' medians are weighted by the heat that each mode carries, and that of the free path needn't be the product of the other two. These medians follow whichever modes still carry the heat, so more scattering can raise them.", "The carriers' speed along a direction is only its part that way, and the figures that name no direction are of the mean.", "Branches are counted from the lowest at each wavevector.", "The phonons' mesh has 1,445 wavevectors, and a listed mode's share of the heat is that of all its equivalent wavevectors together. The modes nearest Γ also stand for the longer waves that the mesh misses, so their shares, and those of the lowest frequencies, depend on the mesh.", "Tunnelling between branches is in the conductivity, and is left out of the shares of the heat and of the medians.", "The grains' walls are taken to scatter every phonon. The values by axis within one grain include tunnelling.", "An element's sites are numbered in the order in which the structure lists them.", "Wavevectors q are in the reciprocal axes of the conventional cell.", "The remaining notes are on the crystal's structure and ground state.", "The gap in r²SCAN+rVV10 is typically 20 to 30% too narrow, by our tests."], "structure": {"cell": {"a": 4.014, "c": 16.074}, "sites": [["Ca", "2d", "1/3", "2/3", 0.1024], ["In", "2d", "1/3", "2/3", 0.6567], ["S", "1a", 0, 0, 0], ["S", "2d", "1/3", "2/3", 0.4081], ["S", "2d", "1/3", "2/3", 0.8041]], "relaxed_in": "r²SCAN+rVV10", "starting_structure": "a calculated one, made by putting other elements into a structure from the Materials Project or the Crystallography Open Database and relaxing it with the learned potential PET-OMat"}, "values": {"conductivity_W_per_m_K": 7.7, "conductivity_by_axis_W_per_m_K": {"a": 11, "b": 11, "c": 1.9}, "isotopically_pure_conductivity_W_per_m_K": 7.8, "conductivity_in_100_nm_grains_W_per_m_K": 5.1, "conductivity_by_axis_within_one_100_nm_grain_W_per_m_K": {"a": 7.2, "b": 7.2, "c": 0.93}, "frequency_below_which_heat_is_carried_in_100_nm_grains_cm-1": {"50%": 74, "90%": 132}, "percent_of_heat_by_the_lowest_three_branches_in_100_nm_grains": 35, "lattice_thermal_diffusivity_mm2_per_s": 5.1, "isochoric_heat_capacity_MJ_per_m3_K": 1.52, "heat_carriers": {"median_free_path_nm": 41, "median_speed_km_per_s": 2.2, "median_lifetime_ps": 19, "percent_of_heat_capacity_that_carries_half_the_heat": 3.4}, "heat_carriers_along_the_best_direction": {"median_speed_km_per_s": 1.8, "median_lifetime_ps": 18, "percent_of_heat_capacity_that_carries_half_the_heat": 2.5}, "heat_carriers_along_the_worst_direction": {"median_speed_km_per_s": 1.3, "median_lifetime_ps": 67, "percent_of_heat_capacity_that_carries_half_the_heat": 0.11}, "frequency_below_which_heat_is_carried_cm-1": {"50%": 65, "90%": 118}, "percent_of_heat_by_frequency_cm-1": {"0 to 20": 10, "20 to 40": 18, "40 to 60": 19, "60 to 80": 20, "80 to 100": 17, "100 to 120": 6, "120 to 140": 3, "140 to 160": 1, "160 to 180": 0, "over 180": 5}, "percent_of_heat_by_branch": {"1": 12, "2": 15, "3": 17, "4": 8, "5": 9, "6": 13, "7 to 27": 27}, "modes_that_carry_the_most_heat": [{"branch": 3, "at": "q = (1/17, 0, 0)", "equivalent_wavevectors": 6, "frequency_cm-1": 27, "speed_km_per_s": 4.7, "lifetime_ps": 64, "percent_of_heat": 3.1}, {"branch": 3, "at": "q = (1/17, 0, 1/5)", "equivalent_wavevectors": 6, "frequency_cm-1": 31, "speed_km_per_s": 4.3, "lifetime_ps": 68, "percent_of_heat": 2.2}, {"branch": 2, "at": "q = (0, 1/17, 1/5)", "equivalent_wavevectors": 6, "frequency_cm-1": 18, "speed_km_per_s": 2.5, "lifetime_ps": 150, "percent_of_heat": 1.7}, {"branch": 2, "at": "q = (1/17, 0, 0)", "equivalent_wavevectors": 6, "frequency_cm-1": 14, "speed_km_per_s": 2.5, "lifetime_ps": 100, "percent_of_heat": 1.4}, {"branch": 1, "at": "q = (0, 1/17, 1/5)", "equivalent_wavevectors": 6, "frequency_cm-1": 16, "speed_km_per_s": 2.4, "lifetime_ps": 140, "percent_of_heat": 1.4}, {"branch": 1, "at": "q = (1/17, 0, 0)", "equivalent_wavevectors": 6, "frequency_cm-1": 10, "speed_km_per_s": 2.2, "lifetime_ps": 99, "percent_of_heat": 1.1}, {"branch": 3, "at": "q = (0, 0, 1/5)", "equivalent_wavevectors": 2, "frequency_cm-1": 17, "speed_km_per_s": 3.8, "lifetime_ps": 120, "percent_of_heat": 1.0}, {"branch": 2, "at": "q = (1/17, 0, 1/5)", "equivalent_wavevectors": 6, "frequency_cm-1": 16, "speed_km_per_s": 2.5, "lifetime_ps": 83, "percent_of_heat": 0.9}], "heat_capacity_weighted_anharmonic_linewidth_percent_of_frequency": 1.2, "cubic_forces_at_classical_thermal_displacements_percent_of_harmonic": 21, "four_phonon_percent_of_heat_carrying_phonons_scattering": 12, "tunnelling_percent_of_conductivity": 2}, "ground_state": {"method": "r²SCAN+rVV10", "program": "dft", "energy_above_hull_meV_per_atom": 40, "magnetic_order": "none"}, "notes_on_the_results": {"notes": ["The conductivity would be 15% higher without four-phonon scattering, and 10% lower in the relaxation-time approximation.", "Our own correction for the longest sound waves, which phono3py's mesh samples poorly, gives 6% of the conductivity.", "By the fitted force constants, the lowest optical mode at Γ is 31 cm⁻¹, moving the atoms mostly perpendicular to c, with 81% of its kinetic energy on In and 19% on S (19% on S2); and the lowest mode of the waves that double the cell, at A, is 19 cm⁻¹, moving the atoms mostly perpendicular to c, with 44% of its kinetic energy on S (25% on S3 and 12% on S1), 32% on Ca and 23% on In. Under 40 cm⁻¹ the fit can be off by tens of cm⁻¹, and can hide a weak instability. A mode can be low because its atoms are heavy, so these shares needn't show which atom is held most loosely.", "A separate calculation of its harmonic spectrum, by frozen waves, found no imaginary mode at its own wavevectors."]}, "run_times": {"this_property": ["Drawing of randomly displaced supercells: 1 s on 4 vCPUs (Intel Xeon).", "r²SCAN+rVV10 single point, 84 runs: from 4 s (45 atoms, 4 k-points) to 23 s (45 atoms, 24 k-points) on 16 vCPUs, summing to 12 min.", "r²SCAN+rVV10 single point, 20 runs: from 12 s (27 atoms, 8 k-points) to 19 s (27 atoms, 9 k-points) on 4 vCPUs (AMD EPYC), summing to 5.5 min.", "r²SCAN DFPT permittivity and Born charges with their ground state (9 atoms, 144 k-points, further k-points of its own for the field's response): 96 s on 4 vCPUs (Intel Xeon Platinum 8259CL).", "phono3py and FourPhonon, phonon Boltzmann transport with three-phonon scattering and randomly sampled four-phonon processes, after a fit of force constants to given forces (9 atoms, 1,445 three-phonon q-points): 6.7 min on 16 vCPUs (AMD EPYC).", "Together these used 5.5 vCPU-hours."]}}